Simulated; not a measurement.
{"formula": "YPd2CuAl4", "space_group": "R-3m", "property": "Bader charges", "method": {"name": "r²SCAN, with Bader's analysis of the density", "program": "our DFT code", "known_error": "In our tests on over 100 crystals, our DFT code's and VASP's mean charges of an element differed by 0.01 e in the median, and by about 0.3 e at most, in perchlorates, where our DFT code's match a calculation with all the electrons."}, "notes": ["Sites are numbered by element in the order of the structure's list, and are given only where an element's atoms differ by 0.05 e or more.", "A Bader charge is not an oxidation state: in a salt it's usually smaller, and in an alloy it also counts how the atoms share the space.", "Our own script averages the atoms' charges, and gives any maximum of the density on a bond between two like atoms of a non-metal or metalloid to those atoms.", "Electrons between the atoms, as in an electride, count as an atom's unless the density has a maximum there."], "values": {"mean_charges_e": {"Y": 1.59, "Pd": -2.61, "Cu": -1.2, "Al": 1.21}, "charges_of_unlike_sites_e": {"Al1": 1.57, "Al2": 0.84}, "mean_basin_volumes_Å3": {"Y": 17.3, "Pd": 27.9, "Cu": 16.8, "Al": 11.0}}, "structure": {"cell": {"a": 4.227, "c": 25.934}, "sites": [["Y", "3a", 0, 0, 0], ["Pd", "6c", 0, 0, 0.2375], ["Cu", "3b", 0, 0, 0.5], ["Al", "6c", 0, 0, 0.1329], ["Al", "6c", 0, 0, 0.4047]], "relaxed_in": "r²SCAN", "starting_structure": "a calculated one from the Alexandria database"}, "ground_state": {"method": "r²SCAN", "program": "our DFT code", "energy_above_hull_meV_per_atom": 115, "magnetic_order": "none"}, "run_times": {"this_property": ["Our DFT code, r²SCAN single point with Bader charges (8 atoms, 722 k-points): 30 s on 4 vCPUs (AMD EPYC)."]}}